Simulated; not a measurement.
{"material": "amorphous Ta₅₄Ba₃₁Zr₁₅ oxide", "family": "optical oxide films and glasses", "design": {"base": "Ta", "second": "Zr", "second_percent": 15, "third": "Ba", "third_percent": 31, "fourth": null, "fourth_percent": 0}, "nominal_atomic_percent": {"Ba": 10.47, "O": 66.22, "Ta": 18.24, "Zr": 5.07}, "method": "The learned potential PET-MAD-S 1.6 cooled 6 melts of about 99 atoms (starting temperature 4300 to 4500 K) at 96 to 99 K/ps, with its pressure corrected to DFT's, to 45% of their starting temperature, and then to 300 K in a few ps. r²SCAN+rVV10 then relaxed each glass's atoms and volume at 0 K. Springs kept the hot anions from pairing. So fast a quench leaves more disorder than a real glass has, and the composition may really crystallise or unmix. VASP then calculated the cells in r²SCAN+rVV10 at one k-point, without spin. A cell counts as relaxed if no force is over 0.15 eV/Å. A learned potential proposes how the ions follow a strain or a field, and directions in which it slides are pinned. That can leave one cell's modulus a fifth too high. The moduli are Voigt's averages, an upper bound. Neighbours are counted within 1.32 times the cation's usual distance to its three nearest anions, and their means are over the cations. The mean bond length averages each kind of bond's median. The formation energy is from the elements' crystals and molecules, whose runs had their own cutoff and k-meshes, with no correction. The electrons' responses are plain r²SCAN's. The spectrum is of independent electrons on a finer mesh, with the empty bands raised by HSE06's shift. Tauc's line is fitted where α is 30,000 to 200,000 per cm, and no gap is given where it ends well below the cells' lowest transitions. The index is at 633 nm, from ε∞ in a finite field, with that spectrum's dispersion.", "check_against_measurements": {"summary": "Against measurements on dense films and bulk glasses of oxides and oxynitrides, this method's mean error, and its root-mean-square error in a change, were: density 1% low and 5% (45 cases); Young's modulus 18% low and 21% (29 cases); index 1% high and 3% (34 cases); dielectric constant κ 3% low and 37% (76 cases); Tauc gap 13% low and 23% (31 cases, and 1 with no value). Over amorphous materials of all sorts, they were 1% high and 2% for 50 bond lengths, and 1% high and 13% for 53 coordination numbers. No formation energy or thermal conductivity was compared.", "properties": {"density": {"bar": "met", "least_change_taken_as_resolved": "12%"}, "Young's modulus": {"bar": "missed, with an error in a change of 21% (23% among films), against a bar of 11% and 64% for predicting no change", "least_change_taken_as_resolved": "26%"}, "refractive index": {"bar": "missed, with an error in a change of 4.1% among films, against a bar of 3.5% and 19% for predicting no change", "least_change_taken_as_resolved": "7%"}, "dielectric constant κ": {"bar": "missed, with an error in a change of 37% (45% among films), against a bar of 15% and 90% for predicting no change", "least_change_taken_as_resolved": "57%"}, "Tauc gap": {"bar": "missed, with an error in a change of 23%, against a bar of 9% and 39% for predicting no change", "least_change_taken_as_resolved": "26%"}, "mean bond length": {"bar": "missed, with an error in a change of 2.7% among films, against a bar of 2% and 22% for predicting no change", "least_change_taken_as_resolved": "4%"}, "mean coordination number": {"bar": "missed, with an error in a change of 13% (15% among films), against a bar of 10% and 69% for predicting no change", "least_change_taken_as_resolved": "17%"}}}, "density_g_per_cm3": {"mean": 6.743, "standard_error": 0.065, "cells": 6}, "youngs_modulus_gpa": {"mean": 72.065, "standard_error": 4.541, "cells": 6}, "refractive_index": {"mean": 1.985, "standard_error": 0.014, "cells": 4}, "static_dielectric_constant": {"mean": 16.861, "standard_error": 1.11, "cells": 4}, "tauc_gap_ev": {"mean": 5.032, "standard_error": 0.098, "cells": 4}, "mean_coordination": {"mean": 6.47, "standard_error": 0.037, "cells": 6}, "mean_bond_length_angstrom": {"mean": 2.309, "standard_error": 0.006, "cells": 6}, "formation_energy_ev_per_atom": {"mean": -3.27, "standard_error": 0.006, "cells": 6}, "reuss_lower_bound_on_youngs_modulus_gpa": 63.469, "neighbours": {"Ba": {"O": {"number": 8.097, "median_distance_angstrom": 2.792}}, "O": {"Ba": {"number": 1.281, "median_distance_angstrom": 2.792}, "Ta": {"number": 1.543, "median_distance_angstrom": 1.967}, "Zr": {"number": 0.477, "median_distance_angstrom": 2.115}}, "Ta": {"O": {"number": 5.602, "median_distance_angstrom": 1.967}}, "Zr": {"O": {"number": 6.233, "median_distance_angstrom": 2.115}}}, "spectrum": {"note": "Near and below the gap it includes the defect states that so fast a quench leaves.", "photon_energy_ev": [4.0, 4.5, 5.0, 5.5, 6.0, 6.5, 7.0, 7.5, 8.0], "epsilon_2": [0.0, 0.0, 0.038, 0.459, 1.88, 3.597, 4.515, 4.537, 4.356]}, "notes_on_the_results": {"remarks": ["HSE06's highest filled and lowest empty levels at Γ, which may be a defect's, lie 4.90, 4.88, 4.70, 5.17 eV apart in the cells. It puts the six levels on each side of the gap 1.06 eV further apart, on average, than r²SCAN does.", "Tauc's line is fitted to the cells' mean r²SCAN spectrum of independent electrons, raised by that much, where α is 30,000 to 200,000 cm⁻¹. α first reaches 10,000 cm⁻¹ at 5.15 eV and 100,000 cm⁻¹ at 5.75 eV.", "The cells' own indices are 1.998, 2.018, 1.969, 1.955, and those cells' mean density is 6.728 g/cm³."]}, "run_times": ["melt and quench on the learned potential PET-MAD-S 1.6 (with VASP's single points, to correct its pressure), 6 runs (98 to 100 atoms): 6,639 to 11,992 s each on 4 vCPUs (AMD EPYC, Intel Xeon).", "r²SCAN+rVV10 relaxation in VASP, 6 runs (98 to 100 atoms): 743 to 2,245 s each on 16 vCPUs (AMD EPYC, Intel Xeon).", "r²SCAN response to a field in VASP, 4 runs (98 to 100 atoms): 1,295 to 3,207 s each on 16 vCPUs (AMD EPYC, Intel Xeon).", "r²SCAN+rVV10 force constants in VASP, 4 runs (98 to 100 atoms): 757 to 1,261 s each on 16 vCPUs (AMD EPYC).", "r²SCAN+rVV10 elastic constants in VASP, 6 runs (98 to 100 atoms): 1,028 to 1,860 s each on 16 vCPUs (AMD EPYC, Intel Xeon).", "HSE06 levels in VASP, 4 runs (98 to 100 atoms): 237 to 541 s each on 16 vCPUs (AMD EPYC).", "r²SCAN optical spectrum in VASP, 4 runs (98 to 100 atoms): 1,011 to 1,642 s each on 16 vCPUs (AMD EPYC)."]}